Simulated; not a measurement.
{"fragment": "HCOO", "formula": "CHO2", "covered_by": "C*, 4 in the cell, or 4.0 a nm²", "face": "Rh(111)", "about": "Part of a network of reactions for the thermal atomic layer deposition of Rh on itself. The slab was cut from the crystal at rev-vdW-DF2's lattice (a = 3.811 Å), and is 6.6 Å thick, with its lowest 50% of atoms held. In rev-vdW-DF2's tests of this slab with Cl, CO and an adatom, a finer k-mesh than the energies' moved an energy of adsorption by up to 0.01 eV (0.6%), a wider cell (where the site was the same) by 0.04 eV (2.1%), and more held layers by 0.06 eV (3.0%), where the percentages are of those energies' mean size. The clean slab has no moment in rev-vdW-DF2, but r²SCAN+rVV10 has a magnetic state that is 3 meV an atom lower, which isn't used.", "method": "Plane-wave PAW DFT in our DFT code. rev-vdW-DF2 made the structures and vibrations, from starts that learned potentials proposed, and r²SCAN+rVV10, optB88-vdW and RPBE are single points on those structures. optB88-vdW is close kin to rev-vdW-DF2, so their agreement shows little. RPBE has no dispersion, so it binds large fragments too weakly, to the slab and to each other. A star marks what is adsorbed. Energies are electronic, with no zero-point energy unless they say so. PET-MAD ran with D3 dispersion. The slab is Rh64, with its lowest 32 atoms held, in a cell of 1.01 nm² by 22.5 Å, with a dipole correction. Its k-mesh is 2×2 shifted for structures and 3×3 shifted for energies, which are extrapolated from a Gaussian smearing of 0.2 eV. Each energy had a search for lower electronic states. rev-vdW-DF2's also tested for a magnet, and the other methods have spin only where it found one. In a bond or a structure the slab's atoms are marked (s) and the layer's (l), and z is from the slab's highest atom under the layer alone. Atoms count as bonded within 1.22 times the sum of their covalent radii plus 0.1 Å, and hollows of different stacking aren't told apart. Wavenumbers are with the slab held still, so by the reduced mass the stretch of a bond to one of its atoms is too low, by up to about half where that atom is much the lighter. The layer is held still too, so the stretch of a heavy atom's bond to one of its light atoms can be several times too low. The layer's copies are spectators, and whatever the equation names is added to them. Every structure has that same count, which stay whole on the slab but are arranged anew, and its energy is taken against the layer alone, as its own search arranged it, which needn't be the lowest way. What is added can squeeze the spectators into the rest of a small cell, which can cost more than on a wide face at this coverage. Only a metal atom that is added, bare or in a complex, may bond to spectators, and not if one of its ligands is their like. Any other bond to one counts as another species, and so as another step. Whether such a layer would form, or last at a process's temperature, isn't tested here.", "the_layer_alone_in_rev-vdW-DF2": {"copies_by_their_bonds": {"C to 3 Rh": 4}}, "known_errors": ["Against 9 binding energies of H, O and small molecules on Ru, Rh and Ir, derived from measurements, the mean absolute error was 0.33 eV (29% of the mean size) in rev-vdW-DF2, 0.49 (43%) in r²SCAN+rVV10, 0.33 (29%) in optB88-vdW and 0.29 (25%) in RPBE. In rev-vdW-DF2, all of them were too strong. RPBE's error is mostly that of NH₃ and two alkanes, which it binds too weakly or not at all. In rev-vdW-DF2, 7 differences between them of over 0.2 eV (0.61 on average) were 25% off, and 100% had the right sign. So rev-vdW-DF2 missed our pass mark (0.2 eV and 25%, with differences under 50% off and 85% right in sign). Trends between faces are barely tested. No measured case had a halogen, a precursor or a large ligand, or was on Mo or a compound.", "That check is of clean faces. Among spectators only two values were checked, water's binding among O on Ru and CO's barrier to burning among O on Rh (with 0.44 of a layer, against the measured 0.5), and the mean absolute error was 0.18 eV (20% of the mean size) in rev-vdW-DF2, 0.33 (37%) in r²SCAN+rVV10, 0.18 (21%) in optB88-vdW and 0.27 (30%) in RPBE. These are too few for a pass.", "A lower arrangement may exist. A fragment that is no step's reactant has seldom had such a start.", "Of 161 random states and tops on covered faces, a search twice as long from another seed found one lower by over 0.1 eV for 29 (18%), by 1.12 eV at most, and only a higher one for 25. It found one for 1 of the 2 that had none.", "In 14 random cases with no spin in the narrower cells, VASP's r²SCAN+rVV10 gave the saddles' heights over their two ends within 0.008 eV of this program's on average (1.0% of their mean size), and 0.04 eV at worst."], "search": "The learned potential PET-MAD relaxed 72 starts, and then 32 changes to the lowest. Some were set aside, as it bonded to a spectator (10 starts). Another learned potential relaxed the lowest again. DFT relaxed 3 of the proposed structures.", "reaction": "2 H2O(g) + CH4(g) → HCOO* + 3.5 H2(g)", "its_energy_eV": {"covered": {"rev-vdW-DF2": 1.37, "r²SCAN+rVV10": 1.43, "optB88-vdW": 1.2, "RPBE": 2.29, "range": "1.09 eV, 69% of their mean size (0.23 eV without RPBE)", "signs": "agree"}, "clean": {"rev-vdW-DF2": 1.13, "r²SCAN+rVV10": 1.17, "optB88-vdW": 0.98, "RPBE": 2.0}}, "rise_from_the_clean_face_eV": {"rev-vdW-DF2": 0.24, "r²SCAN+rVV10": 0.26, "optB88-vdW": 0.22, "RPBE": 0.29, "range": "0.07 eV, 28% of their mean size (0.04 eV without RPBE)", "signs": "agree"}, "in_rev-vdW-DF2": {"bonded": "O to 1 Rh (×2)", "bonded_on_the_clean_face": "O to 1 Rh (×2)", "bonds_to_the_slab_Å": {"O1–Rh(s)": [2.09], "O4–Rh(s)": [2.09]}, "own_bonds_Å": {"O1–C2": 1.27, "C2–H3": 1.11, "C2–O4": 1.27}, "bader_charge_e": -0.48, "bader_charges_e": {"O1": -1.08, "C2": 1.58, "H3": 0.09, "O4": -1.07}, "work_function_eV": {"the_layer_alone": 5.79, "with_it": 5.48}, "wavenumbers_cm-1": "100 127 137 318 319 351 744 958 1294 1316 1487 2953", "to_the_nearest_spectators_Å": ["O4–C(l) 3.35", "O1–C(l) 3.36", "O1–C(l) 4.31"], "structure_Å": "O1 0.00 0.00 2.08; C2 0.51 -1.02 2.64; H3 0.50 -1.02 3.74; O4 1.04 -2.03 2.08; Rh(s) -0.08 0.19 0.01; Rh(s) 1.17 -2.18 0.01; C(l) 3.90 -0.60 1.05; C(l) -2.83 -1.42 0.96; C(l) 2.56 3.29 0.98"}, "run_times": ["a search for a fragment's layers with the learned potential PET-MAD (78 atoms): 1,250 s on 16 vCPUs (AMD EPYC).", "anneals by molecular dynamics, and relaxations with a learned potential, and not DFT (68 atoms): 136 s on one shared H100.", "relaxations with a learned potential, and not DFT, 2 runs (68 to 72 atoms): 1 s each on one shared H100.", "rev-vdW-DF2 relaxation of a slab in our DFT code, 7 runs (68 to 72 atoms): 26 to 97 s each on 16 vCPUs (AMD EPYC, Intel Xeon).", "rev-vdW-DF2 single point on a slab in our DFT code, with a search for lower electronic states, 3 runs (68 to 72 atoms): 28 to 851 s each on 16 vCPUs (AMD EPYC, Intel Xeon).", "a search for a fragment's poses with the learned potential PET-MAD (68 atoms): 544 s on 16 vCPUs (AMD EPYC).", "a search for a fragment's poses among spectators with the learned potential PET-MAD (72 atoms): 170 s on 16 vCPUs (AMD EPYC).", "r²SCAN+rVV10 single point on a slab in our DFT code, with a search for lower electronic states, 2 runs (68 to 72 atoms): 116 to 465 s each on 16 vCPUs (AMD EPYC, Intel Xeon).", "optB88-vdW single point on a slab in our DFT code, with a search for lower electronic states, 2 runs (68 to 72 atoms): 48 to 49 s each on 16 vCPUs (AMD EPYC).", "RPBE single point on a slab in our DFT code, with a search for lower electronic states, 2 runs (68 to 72 atoms): 29 to 54 s each on 16 vCPUs (AMD EPYC, Intel Xeon).", "rev-vdW-DF2 force constants of an adsorbate by finite differences in our DFT code (72 atoms): 365 s on 16 vCPUs (AMD EPYC)."]}